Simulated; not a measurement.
{"formula": "UO", "space_group": "R-3m", "property": "relaxed structure and ground state", "method": {"name": "r²SCAN", "program": "dft", "spin_orbit_shift_from": {"band gap": "r²SCAN+SOC", "formation energy": "r²SCAN+SOC"}, "in_general": "The crystal is relaxed with density functional theory in a plane-wave PAW code, using r²SCAN, a meta-GGA functional, with spin. DFT starts from a learned potential's guess (PET-MAD or PET-OMat) where that lies near the starting structure, and from the starting structure too where the guess goes far. A few collinear magnetic orders are tried wherever a moment survives, and the relaxation keeps the starting symmetry unless such an order lowers it. All this is at 0 K, for perfectly ordered crystals, without zero-point energy, spin–orbit coupling, a Hubbard U or long-range dispersion forces.", "caveats": ["The moments on uranium are the spins alone, without the orbital moment, which opposes the spin and is usually as large or larger. The real moments on uranium, and their order, may be quite different, and in many such metals they vanish.", "DFT can miss strong correlation in the 5f bands of uranium, so the real states at the Fermi level may be quite different.", "In our tests, r²SCAN's volumes for metals with moments on uranium ran from 4% too small to 7% too large.", "The ground state's runs didn't search the filling of the open d or f shell, so a state of lower energy, perhaps with a gap, may have been missed.", "Rock-salt UO is known only with some C or N in place of O. This is the ideal pure compound."]}, "notes": ["The moments on uranium are the spins alone, without the orbital moment, which opposes the spin and is usually as large or larger. The real moments on uranium, and their order, may be quite different, and in many such metals they vanish.", "Uranium has no stable isotope, so this crystal is radioactive."], "caution": "Some of these results are doubtful; see the notes after them.", "values": {"volume_Å3_per_atom": 14.48, "density_g_per_cm3": 14.56, "formation_energy_eV_per_atom": -2.563, "cohesive_energy_eV_per_atom": 6.72, "band_gap_eV": 0.0, "formation_energy_with_spin_orbit_eV_per_atom": -2.557, "band_gap_with_spin_orbit_eV": 0.0, "magnetic_order": "ferromagnetic", "net_spin_moment_μB_per_formula_unit": 2.15, "largest_atomic_spin_moment_μB": 1.69}, "structure": {"cell": {"a": 3.272, "c": 9.372}, "sites": [["U", "3a", 0, 0, 0], ["O", "3b", 0, 0, 0.5]], "relaxed_in": "r²SCAN", "starting_structure": "a calculated one from the Materials Project", "before_relaxation": {"space_group": "Fm-3m", "cell": {"a": 4.863}, "sites": [["U", "4a", 0, 0, 0], ["O", "4b", 0.5, 0.5, 0.5]]}}, "notes_on_the_results": {"notes": ["Relaxed UO: space group R-3m, 2 atoms in the primitive cell, 14.48 Å³ per atom, 14.56 g/cm³", "The crystal began in space group Fm-3m with 2 atoms in the primitive cell, and lost some of that symmetry.", "Neighbours: U has 6 O at 2.45 Å and 6 U at 3.27 Å [UO₆ octahedron, angles 84 to 96°]. O has 6 U at 2.45 Å.", "Formation energy: −2.563 eV per atom, from α-U (space group Cmcm) and O₂ molecules.", "A partly filled 5f shell has several states in r²SCAN, and a calculation can end in one that is up to 0.1 eV per atom above the lowest, with another gap and another ranking of the magnetic orders. In our tests, r²SCAN's volumes for metals with moments on uranium ran from 4% too small to 7% too large. An order of the 5f electrons can distort a crystal far more here than it really does: in our tests in r²SCAN it strained a cubic one by 3.5%, where at most 0.07% has been measured.", "Magnetism: ferromagnetic, with a net moment of 2.15 μB per formula unit (μ₀M = 0.864 T). The pairs that O bridges at over 140° are U–O–U at 4.90 Å (180°). The moments within atomic spheres, whose radii are about 0.4 of each atom's shortest bond and so grow with it, are U 1.69, O −0.03 μB.", "This is the lowest state found from 21 collinear starts. On one structure close to the final one, rougher runs with fewer k-points give the states these energies in meV per U, by the share of U–U pairs that are opposed: parallel, 0; none at 3.27 Å, half at 3.65 Å and half at 4.90 Å, +18.8; none at 3.27 Å, all at 3.65 Å and all at 4.90 Å, +37; 2/3 at 3.27 Å, 1/3 at 3.65 Å and all at 4.90 Å, +133. One opposed order ends in a cell of another shape, which differs from this one by a strain of up to 14%, and lies 32 meV per U above this state. That isn't a coupling of the spins, and isn't counted as one. The list leaves out further states, from +175 up.", "The starting symmetry leaves electrons in a partly filled degenerate level, so strains that split it were tried too, and led to this state.", "Parallel spins gain 94 meV per U on leaving the crystal's symmetry, under which the electrons share a degenerate level's orbitals equally. That comes from filling some of those orbitals rather than others, together with the distortion, and mostly from the filling if the atoms hardly move.", "Spin–orbit coupling, which is left out here, splits an f shell's levels by itself, so the real crystal may have no such gain and no such distortion.", "Band gap (r²SCAN): none, so it is a metal. The density of states at the Fermi level, averaged over about 0.1 eV, is 0.64 per eV per atom. Its spin polarisation is 50%, in favour of the majority spin. DFT can miss strong correlation in the 5f bands of uranium, so the real states at the Fermi level may be quite different.", "In r²SCAN it is a metal with spin–orbit coupling and without it. The coupling lowers the density of states at the Fermi level by 0.06 per eV per atom, to 0.58.", "Spin moments in μB with the coupling (and without it, on the same k-mesh), started from the ground state's own along c: U 1.55 (1.69), net 2.00 (2.14) per formula unit. Orbital moments aren't counted.", "In r²SCAN the coupling raises the formation energy by 0.006 eV per atom, to −2.557."], "on_the_method": {"caveats": ["An order of the 5f electrons can distort a crystal far more here than it really does: in our tests in r²SCAN it strained a cubic one by 3.5%, where at most 0.07% has been measured."]}}, "run_times": {"this_calculation": ["The learned potential PET-OMat, first guess at the structure, which DFT may not use (2 atoms): 12 s on 4 vCPUs (AMD EPYC).", "r²SCAN single point, 28 runs: from 2 s (2 atoms, 9×9×9 k-mesh, light settings) to 29 s (8 atoms, 216 k-points, spin-polarised, light settings) on 4 vCPUs, summing to 4.9 min.", "r²SCAN single point, 2 runs (spin-polarised): 32 s (4 atoms, 4,000 k-points) and 36 s (8 atoms, 2,000 k-points) on 16 vCPUs (Intel Xeon).", "r²SCAN relaxation, 5 runs (spin-polarised): from 18 s (2 atoms, 15×15×15 k-mesh, 5 steps) to 2.1 min (2 atoms, 15×15×15 k-mesh, 11 steps) on 4 vCPUs, summing to 4.7 min.", "r²SCAN relaxation, 9 runs (spin-polarised): from 38 s (2 atoms, 20×20×20 k-mesh, 6 steps) to 5.9 min (4 atoms, 3,600 k-points, 9 steps) on 16 vCPUs, summing to 14 min.", "r²SCAN single point with band energies (2 atoms, 20×20×20 k-mesh, bands at 781 k-points, spin-polarised): 39 s on 4 vCPUs (Intel Xeon).", "r²SCAN single point with density of states (2 atoms, 5,400 k-points, spin-polarised): 35 s on 4 vCPUs (Intel Xeon).", "r²SCAN+SOC single point with density of states (2 atoms, 5,400 k-points): 57 s on 16 vCPUs (Intel Xeon).", "Together these used 5.1 vCPU-hours."]}}